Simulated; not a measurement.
{"formula": "CaCuO(AsO4)", "space_group": "P2_12_12_1", "property": "magnetic ground state among collinear orders", "method": {"name": "r²SCAN", "program": "dft", "known_error": "On insulators without a U in our tests, it told rightly whether a magnet has a net moment or is an antiferromagnet in 124 of 135, missed measured ordered moments by 0.4 μB on average, and gave an order to 9 of 22 that really have none. Its competing phases and elements may have used any of our builds. Put on one zero, their energies agreed within 0.13 meV per atom in nine of ten, but about one magnetic run in fifty ended in another state."}, "notes": ["In our tests on oxides and fluorides of Cu or Ag that is beyond divalent, the gap in r²SCAN was typically 45 to 65% narrower than HSE06's, which may itself be too wide."], "caution": "Some of these results are doubtful; see the notes after them.", "values": {"magnetic_order": "none", "kind_of_order_is_decided_in_this_method": true, "net_moment_μB_per_formula_unit": 0.0}, "structure": {"cell": {"a": 5.605, "b": 7.595, "c": 9.421}, "sites": [["Ca", "4a", 0.0188, 0.2068, 0.1702], ["Cu", "4a", 0.2481, 0.7497, 1], ["As", "4a", 0.0182, 0.5564, 0.6949], ["O", "4a", 0.0018, 0.1394, 0.4171], ["O", "4a", -0.0022, 0.8538, 0.8973], ["O", "4a", 0.0802, 0.7128, 0.5753], ["O", "4a", 0.2524, 0.0692, 0.7314], ["O", "4a", 0.2456, 0.4606, 0.3022]], "relaxed_in": "r²SCAN", "starting_structure": "a calculated one from the Materials Project"}, "ground_state": {"method": "r²SCAN", "program": "dft", "energy_above_hull_meV_per_atom": 71}, "notes_on_the_results": {"notes": ["The crystal's relaxation moved far from the starting structure.", "No lower state came from starting with parallel or opposed spins."]}}